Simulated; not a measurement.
{"formula": "BaDy2PdO5", "space_group": "P4/mbm", "property": "electronic permittivity and Born charges", "method": {"name": "HSE06 perturbation theory, with the ions held, on the structure from r²SCAN", "program": "our DFT code", "known_error": "In our tests of HSE06 on 19 crystals without moments, the electronic permittivity was typically 2% from the measured one, and at worst 35% too low, but no tested crystal had 4f in the core."}, "notes": ["The indices and the reflectance, at normal incidence, hold well below the gap and above the vibrations, and the polarisability is by Clausius and Mossotti's relation. A single permittivity is a mean over directions, and the single index and the reflectance follow from the mean electronic permittivity. The principal indices are listed lowest first, and the birefringence is their spread.", "Tensors have x along a and y in the plane of a and b, and a Born tensor is that of the atom at its site's listed position, with a row for each direction of the field. An element's sites are numbered in the structure's order.", "The structure's stability wasn't tested in HSE06.", "The remaining notes are on the crystal's structure and ground state.", "Dy is calculated as trivalent, with its 4f electrons held in the core, so their moment and levels are left out. Its PAW file is pslibrary's, regenerated with an added f projector that was set by agreement with VASP.", "The gap in r²SCAN is usually too narrow, but the 4f levels that are left out, above all Pr's and Tb's, can really lie inside a wide gap, and make the real one narrower still."], "structure": {"cell": {"a": 6.512, "c": 5.855}, "sites": [["Ba", "2a", 0, 0, 0], ["Dy", "4h", 0.1731, 0.6731, 0.5], ["Pd", "2d", 0, 0.5, 0], ["O", "2b", 0, 0, 0.5], ["O", "8k", 0.3591, 0.8591, 0.259]], "relaxed_in": "r²SCAN", "starting_structure": "a measured one from the Crystallography Open Database"}, "values": {"electronic_permittivity": 4.68, "refractive_index": 2.16, "principal_refractive_indices": [2.127, 2.127, 2.233], "birefringence": 0.105, "reflectance_below_the_gap": 0.135, "electronic_polarisability_Å3_per_formula_unit": 16.3, "electronic_permittivity_tensor": [[4.53, 0, 0], [0, 4.53, 0], [0, 0, 4.98]], "born_charges_e": [{"site": "Ba", "mean": 2.84, "tensor": [[2.87, -0.08, 0], [0.08, 2.87, 0], [0, 0, 2.77]]}, {"site": "Dy", "mean": 4.11, "tensor": [[4.13, 0.45, 0], [0.45, 4.13, 0], [0, 0, 4.06]]}, {"site": "Pd", "mean": 1.2, "tensor": [[0.44, -0.96, 0], [-0.96, 0.44, 0], [0, 0, 2.73]]}, {"site": "O1", "mean": -2.65, "tensor": [[-2.86, 0.29, 0], [-0.29, -2.86, 0], [0, 0, -2.21]]}, {"site": "O2", "mean": -2.4, "tensor": [[-2.18, -0.31, 0.42], [-0.31, -2.18, 0.42], [0.62, 0.62, -2.85]]}]}, "ground_state": {"method": "r²SCAN", "program": "our DFT code", "energy_above_hull_meV_per_atom": 0, "magnetic_order_without_4f_moments": "none"}, "run_times": {"this_property": ["Our DFT code, HSE06 single point (18 atoms, 3×3×3 k-mesh): 44 s on 16 vCPUs (AMD EPYC).", "Our DFT code, HSE06 DFPT permittivity and Born charges with their ground state (18 atoms, 3×3×3 k-mesh): 3.9 min on 16 vCPUs (AMD EPYC).", "Together these used 75 vCPU-minutes."]}}